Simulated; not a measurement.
{"molecule": "Mo(O2CH)", "what": "How (formato)molybdenum ionises, takes up an electron and breaks into ions, in the gas", "formula": "CHMoO2", "ligands": {"O2CH": "formato"}, "about": "Each species is calculated as one molecule in vacuum, in its lowest form found. Molecules are chosen to fill series, and some have never been made.", "series": ["The ions of M(O2CH), in the gas", "The ions of MoX, in the gas", "The ions of Mo(O2CH)ₙ, in the gas", "Ions by the loss of O2CH from M(O2CH), in the gas", "Ions by the loss of X from MoX, in the gas", "Ions by the loss of O2CH from Mo(O2CH)ₙ, in the gas"], "method": {"program": "PySCF 2.15.1, with density fitting. Our own code converges most of its orbitals, by direct minimisation, moves the atoms, and does some of its sums in a faster order.", "structures": "Relaxed in ωB97X-D3(BJ) and def2-TZVP (def2-SVP on C and H past 12 atoms), with core potentials beyond Kr, and with diffuse s and p functions for an anion. Differences of its forces gave the harmonic vibrations. Hirshfeld's charges and spins rest on spherical, spin-restricted Hartree–Fock atoms in their ground configurations, with fractional fillings.", "search": "A neutral's shapes, conformers and spins were searched with the learned potential OrbMol-v2, and then with DFT. Each ion was relaxed in its likely spins, first in def2-SVP, from the neutral's structure, from forms that the potential proposed and, with up to 8 atoms, from stretched and bent ones. It's the lowest form that any start reached, even if its bonds changed. Other isomers weren't searched for, and may lie lower.", "energies": "Differences of single points on those structures, with all electrons and scalar relativity (X2C), in x2c-TZVPPall with diffuse s, p and d functions (on H, x2c-TZVPall with a diffuse s). Each electronic state is the lowest found in ωB97X-D3(BJ), and the other methods start from it. Open shells are unrestricted, and so is a singlet where that was found to lower it. The main method is ωB97M-V, whose VV10 term is added after convergence, and B2GP-PLYP is a double hybrid. Each species has the spin that is lowest in ωB97M-V, unless all three other functionals put another lower. PBE0, and r²SCAN more so, tend to spread a hole or an extra electron too widely, which makes such ions too stable. An anion counts only if it holds its electron, in ωB97M-V and at its own structure, since the energy of one that doesn't depends on the basis.", "CCSD(T)": "On BHandHLYP's determinant of the same state, in x2c-QZVPPall with diffuse s to f functions (on H, x2c-TZVPPall with diffuse s and p). The empty orbitals are cut to the natural ones with fillings over about 10⁻⁴, and MP2 adds the rest. The valence is correlated, with the outer core of groups 1 to 12 and the filled d shell of groups 13 and 14. It isn't extrapolated to a complete basis.", "shared_terms": "Every method's value includes the same spin–orbit shift, from two-component X2C with Boettger's screening, in a split-valence basis, with 30% exact and 70% non-collinear Slater exchange, whose spin part is scaled where a transition metal's spin would otherwise change. In tests that scaling itself lowered a state by up to 0.14 eV (2% of an ionisation energy), and which states had it isn't recorded. The shift can also miss much of a degenerate level's lowering, which matters most in small radicals of heavy metals. Adiabatic values and thresholds are for 0 K, with the same unscaled zero-point energies. Vertical ones have none. An affinity is positive where the anion lies below the neutral.", "neutrals_whose_search_was_refined_in_PBE0-D3(BJ)_in_dft": ["O2CH"]}, "checks_against_measurements": ["On 24 measured vertical ionisation energies of transition metals' compounds (d⁰ and d¹⁰ halides and oxides, metallocenes and two carbonyls), ωB97M-V is off by a mean of 0.22 eV (2.3%), which passes the limit of 5% that was set beforehand, as do its trends. It had no case like this one, so this counts as unchecked.", "On 23 measured adiabatic ionisation energies of transition metals' compounds (small oxides, carbonyls, Cp compounds and three monofluorides), ωB97M-V is off by a mean of 0.22 eV (2.9%), which passes the limit of 5% that was set beforehand, as do its trends. It had no case like this one, so this counts as unchecked.", "On 36 measured adiabatic electron affinities of transition metals' compounds (mostly oxides and carbonyls, with only two halides), ωB97M-V is off by a mean of 0.20 eV (9.8%), which passes the limit of 12% that was set beforehand, as do its trends. It had no case like this one, so this counts as unchecked.", "On 14 measured vertical detachment energies (two thirds of them of metal halides' closed-shell anions), ωB97M-V is off by a mean of 0.13 eV (2.7%), but that is too few to judge. It gave no value for 1 more. Its mean signed error is -2.0%, and its largest is 0.22 eV. Its differences between related molecules are 17% off, and 5 of the 5 that are clearly not zero have the right sign. The other methods' mean errors are PBE0-D3(BJ) 11.1% on 14, r²SCAN-D4 15.0% on 14, B2GP-PLYP-D3(BJ) 5.4% on 14, CCSD(T) 1.2% on 14.", "On 16 measured thresholds of dissociative ionisation (of halomethanes, three hydrides and three carbonyls), ωB97M-V is off by a mean of 0.25 eV (2.1%), which passes the limit of 3% that was set beforehand, as do its trends. It had no case like this one, so this counts as unchecked.", "Vertical affinities and the other thresholds have no check of their own."], "check_of_the_search": "120 of these molecules, of up to 25 atoms, were drawn at random and calculated again from other starts, with twice the search. Of 63 main-group ones, 59 kept their ionisation energies and adiabatic affinity within 0.05 eV (about 0.5% of an ionisation energy), and in 1 a value changed by over 0.2 eV or only one search found the ion. Of 57 with a transition metal, 54 kept their ionisation energies and adiabatic affinity within 0.05 eV (about 0.5% of an ionisation energy), and in none a value changed by over 0.2 eV or only one search found the ion.", "check_in_a_second_code": "Psi4 1.11 repeated ωB97M-V's single points for 56 small molecules drawn at random, from its own first guess and with no search for the electronic state. Of 99 adiabatic ionisation energies and affinities, 88 agree within 0.02 eV (about 0.2% of an ionisation energy, or 1% of an affinity), and 9 differ by over 0.1 eV. In 8 of those Psi4's total energies are the higher, as they would be if it stopped in a higher state. The median difference is 0.3 meV. ", "doubts": ["Some of these results are doubtful; see the notes after them."], "ionisation": {"vertical_ionisation_energy": {"eV": {"ωB97M-V": 7.48, "PBE0-D3(BJ)": 7.59, "r²SCAN-D4": 7.67, "B2GP-PLYP-D3(BJ)": 7.49, "CCSD(T)": 7.57}, "agreement": "They agree on its sign, and span 0.19 eV (3% of ωB97M-V's).", "of_which_eV": {"spin–orbit": 0.0}}, "adiabatic_ionisation_energy": {"eV": {"ωB97M-V": 6.71, "PBE0-D3(BJ)": 6.78, "r²SCAN-D4": 6.85, "B2GP-PLYP-D3(BJ)": 6.71, "CCSD(T)": 6.74}, "agreement": "They agree on its sign, and span 0.14 eV (2% of ωB97M-V's).", "of_which_eV": {"zero-point": 0.02, "spin–orbit": 0.0}}, "the_ion's_relaxation_from_the_neutral's_structure_in_ωB97M-V_eV": -0.79, "the_orbital_that_is_emptied_in_ωB97M-V": {"percent_on": {"Mo 5s": 43, "Mo 4d": 40, "O 2p": 10, "beyond the free atoms' filled and partly filled shells": 6}, "rms_radius_Å": 1.7, "without_that_electron_it_is_a": "quintet"}}, "attachment": {"vertical_electron_affinity": {"eV": {"ωB97M-V": 0.66, "PBE0-D3(BJ)": 0.75, "r²SCAN-D4": 0.79, "B2GP-PLYP-D3(BJ)": 0.65, "CCSD(T)": 0.79}, "agreement": "They agree on its sign, and span 0.14 eV (21% of ωB97M-V's).", "of_which_eV": {"spin–orbit": 0.0}}, "adiabatic_electron_affinity": {"eV": {"ωB97M-V": 0.98, "PBE0-D3(BJ)": 1.02, "r²SCAN-D4": 1.05, "B2GP-PLYP-D3(BJ)": 0.96, "CCSD(T)": 1.08}, "agreement": "They agree on its sign, and span 0.12 eV (12% of ωB97M-V's).", "of_which_eV": {"zero-point": 0.02, "spin–orbit": 0.0}}, "anion's_vertical_detachment_energy": {"eV": {"ωB97M-V": 1.42, "PBE0-D3(BJ)": 1.52, "r²SCAN-D4": 1.63, "B2GP-PLYP-D3(BJ)": 1.44, "CCSD(T)": 1.61}, "agreement": "They agree on its sign, and span 0.21 eV (15% of ωB97M-V's).", "of_which_eV": {"spin–orbit": 0.0}}, "the_ion's_relaxation_from_the_neutral's_structure_in_ωB97M-V_eV": -0.3, "the_extra_electron's_orbital_in_the_relaxed_anion_in_ωB97M-V": {"percent_on": {"Mo 5s": 66, "Mo 4d": 10, "O 2p": 6, "beyond the free atoms' filled and partly filled shells": 15}, "rms_radius_Å": 2.3, "without_that_electron_it_is_a": "sextet"}}, "breaking": {"a_threshold_is": "The least energy that an electron has to bring, for two parts at rest in their lowest forms. An ion can appear later than that, since no barrier or rate of breaking is calculated, and attachment happens only at the molecule's resonances, which aren't calculated either. A negative threshold means that the step gives out energy. To break a bond into neutrals or an ion pair, an electron usually has to excite the molecule first, which can take several eV more than the energy given. Only the breaks that are listed were calculated, and another, such as one within a ligand or the loss of H2 or HX, may need less.", "breaks": [{"parts": [{"species": "Mo", "name": "molybdenum atom", "spins": {"Mo": "septet", "Mo⁺": "sextet", "Mo⁻": "sextet"}, "in_ωB97M-V_eV": {"adiabatic ionisation energy": 6.91, "adiabatic electron affinity": 0.62}}, {"species": "O2CH", "name": "the neutral radical of the formato ligand", "spins": {"O2CH": "doublet", "O2CH⁺": "singlet", "O2CH⁻": "singlet"}, "in_ωB97M-V_eV": {"adiabatic ionisation energy, to O2CH⁺ (rearranged)": 7.45, "adiabatic electron affinity": 3.5}, "notes": ["O2CH⁺ has 1 stretched or broken C–H bond (1.91 Å) and 1 new O–H contact at a bonding distance (0.99 Å).", "In the search's def2-SVP, the lowest form with the neutral's bonds is a triplet 4.2 eV higher, which may not be a minimum."]}], "thresholds": [{"bond dissociation energy at 0 K": "Mo(O2CH) → Mo + O2CH", "eV": {"ωB97M-V": 3.8, "PBE0-D3(BJ)": 3.51, "r²SCAN-D4": 3.4, "B2GP-PLYP-D3(BJ)": 3.93, "CCSD(T)": 3.81}, "agreement": "They agree on its sign, and span 0.53 eV (14% of ωB97M-V's).", "of_which_eV": {"zero-point": -0.14, "spin–orbit": 0.0}}, {"dissociative ionisation": "e⁻ + Mo(O2CH) → Mo⁺ + O2CH + 2 e⁻", "eV": {"ωB97M-V": 10.71, "PBE0-D3(BJ)": 10.7, "r²SCAN-D4": 10.88, "B2GP-PLYP-D3(BJ)": 10.9, "CCSD(T)": 10.89}, "agreement": "They agree on its sign, and span 0.20 eV (2% of ωB97M-V's).", "of_which_eV": {"zero-point": -0.14, "spin–orbit": 0.0}, "dissociation_energy_of_Mo(O2CH)⁺_into_these_in_ωB97M-V_eV": 4.0}, {"dissociative ionisation": "e⁻ + Mo(O2CH) → Mo + O2CH⁺ (rearranged) + 2 e⁻", "eV": {"ωB97M-V": 11.24, "PBE0-D3(BJ)": 11.16, "r²SCAN-D4": 11.2, "B2GP-PLYP-D3(BJ)": 11.29, "CCSD(T)": 11.23}, "agreement": "They agree on its sign, and span 0.13 eV (1% of ωB97M-V's).", "of_which_eV": {"zero-point": -0.04, "spin–orbit": 0.0}, "dissociation_energy_of_Mo(O2CH)⁺_into_these_in_ωB97M-V_eV": 4.53}, {"dissociative attachment": "e⁻ + Mo(O2CH) → Mo⁻ + O2CH", "eV": {"ωB97M-V": 3.18, "PBE0-D3(BJ)": 3.16, "r²SCAN-D4": 3.08, "B2GP-PLYP-D3(BJ)": 3.37, "CCSD(T)": 3.1}, "agreement": "They agree on its sign, and span 0.29 eV (9% of ωB97M-V's).", "of_which_eV": {"zero-point": -0.14, "spin–orbit": 0.0}, "dissociation_energy_of_Mo(O2CH)⁻_into_these_in_ωB97M-V_eV": 4.16}, {"dissociative attachment": "e⁻ + Mo(O2CH) → Mo + O2CH⁻", "eV": {"ωB97M-V": 0.3, "PBE0-D3(BJ)": 0.17, "r²SCAN-D4": 0.2, "B2GP-PLYP-D3(BJ)": 0.32, "CCSD(T)": 0.23}, "agreement": "They agree on its sign, and span 0.15 eV (50% of ωB97M-V's).", "of_which_eV": {"zero-point": -0.08, "spin–orbit": 0.0}, "dissociation_energy_of_Mo(O2CH)⁻_into_these_in_ωB97M-V_eV": 1.28}, {"ion pair": "e⁻ + Mo(O2CH) → Mo⁺ + O2CH⁻ + e⁻", "eV": {"ωB97M-V": 7.21, "PBE0-D3(BJ)": 7.37, "r²SCAN-D4": 7.67, "B2GP-PLYP-D3(BJ)": 7.29, "CCSD(T)": 7.32}, "agreement": "They agree on its sign, and span 0.46 eV (6% of ωB97M-V's).", "of_which_eV": {"zero-point": -0.08, "spin–orbit": 0.0}}]}], "notes": ["In ωB97M-V the lowest dissociative ionisation here is e⁻ + Mo(O2CH) → Mo⁺ + O2CH + 2 e⁻, at 10.71 eV. It's the lowest in the other methods too.", "In ωB97M-V the lowest dissociative attachment here is e⁻ + Mo(O2CH) → Mo + O2CH⁻, at 0.30 eV. It's the lowest in the other methods too."]}, "structures": [{"species": "Mo(O2CH)", "spin": "sextet", "⟨S²⟩_in_ωB97M-V": 8.76, "spins_relaxed": ["doublet", "quartet", "sextet"], "starts_relaxed": {"by the learned potential": 58, "by DFT": 15}, "in_ωB97X-D3(BJ)": {"parts": [{"part": "Mo", "count": 1, "Hirshfeld_charge_e": 0.38, "Hirshfeld_spin": 4.83}, {"part": "O2CH", "count": 1, "distances_Å": {"Mo–O": [2.053, 2.649]}, "Hirshfeld_charge_e": -0.38, "Hirshfeld_spin": 0.17}], "angles_degrees": {"O–Mo–O": [55]}, "zero_point_energy_eV": 0.627, "harmonic_wavenumbers_cm⁻¹": "136 254 428 795 1078 1311 1387 1679 3046", "atoms_Å": "Mo 0.000 0.000 0.000; O 1.541 0.424 -2.114; C 0.425 0.683 -2.559; O -0.654 0.608 -1.848; H 0.279 0.998 -3.604"}}, {"species": "Mo(O2CH)⁺", "spin": "quintet", "⟨S²⟩_in_ωB97M-V": 6.01, "spins_relaxed": ["singlet", "triplet", "quintet", "septet"], "starts_relaxed": {"by the learned potential": 46, "by DFT": 8}, "in_ωB97X-D3(BJ)": {"parts": [{"part": "Mo", "count": 1, "Hirshfeld_charge_e": 1.02, "Hirshfeld_spin": 3.84}, {"part": "O2CH", "count": 1, "distances_Å": {"Mo–O": [2.048, 2.048]}, "Hirshfeld_charge_e": -0.02, "Hirshfeld_spin": 0.17}], "angles_degrees": {"O–Mo–O": [64]}, "zero_point_energy_eV": 0.65, "harmonic_wavenumbers_cm⁻¹": "302 397 467 853 1083 1284 1410 1520 3174", "atoms_Å": "Mo 0.000 0.000 0.000; O -0.406 0.523 -1.939; C -0.067 1.725 -1.685; O 0.309 1.964 -0.491; H -0.096 2.506 -2.449"}}, {"species": "Mo(O2CH)⁻", "spin": "septet", "⟨S²⟩_in_ωB97M-V": 12.0, "spins_relaxed": ["singlet", "triplet", "quintet", "septet"], "electronic_energies_of_other_low_spins_over_this_one_eV": {"quintet": {"ωB97M-V": 0.01, "PBE0-D3(BJ)": 0.26, "r²SCAN-D4": 0.34, "B2GP-PLYP-D3(BJ)": 0.07}}, "starts_relaxed": {"by the learned potential": 46, "by DFT": 10}, "in_ωB97X-D3(BJ)": {"parts": [{"part": "Mo", "count": 1, "Hirshfeld_charge_e": -0.35, "Hirshfeld_spin": 5.85}, {"part": "O2CH", "count": 1, "distances_Å": {"Mo–O": [2.592, 2.593]}, "Hirshfeld_charge_e": -0.65, "Hirshfeld_spin": 0.15}], "angles_degrees": {"O–Mo–O": [51]}, "zero_point_energy_eV": 0.608, "harmonic_wavenumbers_cm⁻¹": "86 195 373 790 1070 1368 1405 1651 2877", "atoms_Å": "Mo 0.000 0.000 0.000; O 1.263 0.502 -2.207; C 0.190 0.780 -2.793; O -0.957 0.752 -2.289; H 0.264 1.080 -3.864"}}], "notes_on_the_results": {"doubts": ["The quintet of Mo(O2CH)⁻ lies too close to its septet to be sure of its spin."]}, "run_times": ["search over shapes, conformers and spins, with the learned potential OrbMol-v2 (5 atoms): 21 s on 4 vCPUs (Intel Xeon).", "ωB97X-D3(BJ) relaxations of a neutral species, with its vibrations, and its single points in four functionals and with spin–orbit coupling, and its ions at that structure, its Hartree–Fock orbitals and its dipole in small fields, in PySCF, 3 runs (1 to 5 atoms): 51 to 816 s each on 4 vCPUs (AMD EPYC, Intel Xeon).", "CCSD(T) in a quadruple-zeta basis, in PySCF, 6 runs (5 atoms): 339 to 624 s each on 8 vCPUs (AMD EPYC).", "search over the ions' shapes, conformers and spins, with the learned potential OrbMol-v2, 2 runs (4 to 5 atoms): 30 to 39 s each on 4 vCPUs (AMD EPYC, Intel Xeon).", "ωB97X-D3(BJ) relaxations of a cation, with its vibrations, and its single points in four functionals and with spin–orbit coupling, in PySCF, 3 runs (1 to 5 atoms): 43 to 410 s each on 4 vCPUs (AMD EPYC).", "ωB97X-D3(BJ) relaxations of an anion, with its vibrations, and its single points in four functionals and with spin–orbit coupling, in PySCF, 3 runs (1 to 5 atoms): 40 to 572 s each on 4 vCPUs (AMD EPYC).", "CCSD(T) in a quadruple-zeta basis, in PySCF, 6 runs (1 to 4 atoms): 13 to 82 s each on 4 vCPUs (AMD EPYC)."]}